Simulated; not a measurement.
{"formula": "SnGe2Si", "space_group": "I-42d", "property": "Bader charges", "method": {"name": "r²SCAN, with Bader's analysis of the density", "program": "our DFT code", "known_error": "In our tests on over 100 crystals, our DFT code's and VASP's mean charges of an element differed by 0.01 e in the median, and by about 0.3 e at most, in perchlorates, where our DFT code's match a calculation with all the electrons."}, "notes": ["A Bader charge is not an oxidation state: in a salt it's usually smaller, and in an alloy it also counts how the atoms share the space.", "Our own script averages the atoms' charges, and gives any maximum of the density on a bond between two like atoms of a non-metal or metalloid to those atoms.", "The values leave out spin–orbit coupling."], "structure": {"cell": {"a": 5.837, "c": 11.575}, "sites": [["Sn", "4a", 0, 0, 0], ["Ge", "8d", 0.2837, 0.25, 0.125], ["Si", "4b", 0, 0, 0.5]], "relaxed_in": "r²SCAN", "starting_structure": "a calculated one from the Alexandria database"}, "values": {"mean_charges_e": {"Sn": 0.36, "Ge": -0.36, "Si": 0.36}, "mean_basin_volumes_Å3": {"Sn": 27.9, "Ge": 25.4, "Si": 19.8}}, "ground_state": {"method": "r²SCAN", "program": "our DFT code", "energy_above_hull_meV_per_atom": 38, "magnetic_order": "none"}, "notes_on_the_results": {"notes": ["The remaining notes are on the crystal's structure and ground state.", "At its size, the gap in r²SCAN is typically 20 to 40% too narrow, by our tests, and can be under half the real one."]}, "run_times": {"this_property": ["Our DFT code, r²SCAN single point with Bader charges (8 atoms, 200 k-points): 11 s on 4 vCPUs (AMD EPYC)."]}}